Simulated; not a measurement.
{"formula": "ScPd6Cu5", "space_group": "Cmmm", "property": "Bader charges", "method": {"name": "r²SCAN, with Bader's analysis of the density", "program": "our DFT code", "known_error": "In our tests on over 100 crystals, our DFT code's and VASP's mean charges of an element differed by 0.01 e in the median, and by about 0.3 e at most, in perchlorates, where our DFT code's match a calculation with all the electrons."}, "notes": ["Sites are numbered by element in the order of the structure's list, and are given only where an element's atoms differ by 0.05 e or more.", "A Bader charge is not an oxidation state: in a salt it's usually smaller, and in an alloy it also counts how the atoms share the space.", "Our own script averages the atoms' charges, and gives any maximum of the density on a bond between two like atoms of a non-metal or metalloid to those atoms.", "Electrons between the atoms, as in an electride, count as an atom's unless the density has a maximum there."], "structure": {"cell": {"a": 4.251, "b": 12.723, "c": 6.124}, "sites": [["Sc", "2a", 0, 0, 0], ["Pd", "4l", 0, 0.5, 0.259], ["Pd", "8n", 0, 0.1699, 0.2552], ["Cu", "2d", 0, 0, 0.5], ["Cu", "4i", 0, 0.3327, 0], ["Cu", "4j", 0, 0.3357, 0.5]], "relaxed_in": "r²SCAN", "starting_structure": "a calculated one from the Alexandria database"}, "values": {"mean_charges_e": {"Sc": 1.64, "Pd": -0.42, "Cu": 0.18}, "charges_of_unlike_sites_e": {"Pd1": -0.5, "Pd2": -0.38, "Cu1": 0.16, "Cu2": 0.14, "Cu3": 0.23}, "mean_basin_volumes_Å3": {"Sc": 9.4, "Pd": 16.5, "Cu": 11.4}}, "ground_state": {"method": "r²SCAN", "program": "our DFT code", "energy_above_hull_meV_per_atom": 15, "magnetic_order": "none"}, "run_times": {"this_property": ["Our DFT code, r²SCAN single point with Bader charges (12 atoms, 540 k-points): 68 s on 4 vCPUs (Intel Xeon)."]}}